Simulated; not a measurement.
{"material": "amorphous Ca₆₈Zr₂₀B₇Mg₅", "nominal_atomic_percent": {"B": 7.0, "Ca": 68.0, "Mg": 5.0, "Zr": 20.0}, "how_its_cells_were_made": "The learned potential PET-MAD-S 1.6 cooled 6 melts of about 100 atoms (starting temperature 3600 to 4000 K) at 98 to 110 K/ps, with its pressure corrected to DFT's, to 45% of their starting temperature, and then to 300 K in a few ps. VASP, in r²SCAN at one k-point, without spin, then relaxed each glass's atoms and volume at 0 K. So fast a quench leaves more disorder than a real glass has, and the composition may really crystallise or unmix.", "caution": "Some of these results are doubtful; see the notes after them.", "cell": "Number 6 of 6. One cell's values scatter about the glass's.", "atoms_in_the_cell": {"B": 8, "Ca": 69, "Mg": 5, "Zr": 20}, "structure": {"method": "A learned potential's quench, relaxed in r²SCAN by VASP.", "cubic_cell_side_angstrom": 15.343, "positions_angstrom": {"B": [[3.18, 4.1, 7.23], [6.28, 5.17, 9.02], [3.87, 1.9, 4.68], [6.21, 3.77, 8.02], [6.72, 1.87, 5.56], [6.58, 3.49, 6.33], [7.94, 3.04, 5.39], [1.5, 4.58, 9.62]], "Ca": [[13.25, 6.15, 3.03], [14.19, 0.89, 6.56], [10.53, 7.54, 5.05], [4.73, 11.6, 14.07], [8.1, 7.66, 2.29], [11.15, 5.81, 0.13], [13.42, 10.46, 2.98], [14.31, 4.64, 6.29], [6.03, 10.4, 4.12], [7.36, 10.0, 11.47], [0.13, 14.31, 2.87], [1.18, 3.7, 12.19], [12.17, 11.01, 6.78], [0.94, 13.73, 12.33], [14.45, 12.43, 9.64], [12.11, 3.32, 12.78], [5.72, 10.46, 8.08], [9.74, 10.94, 3.58], [9.27, 1.19, 11.2], [3.83, 12.33, 10.57], [3.22, 1.11, 10.72], [12.0, 14.26, 12.28], [12.01, 2.16, 1.85], [1.45, 9.8, 12.4], [15.23, 2.54, 3.38], [14.42, 0.66, 14.74], [7.98, 13.24, 6.04], [3.97, 13.18, 2.28], [14.33, 5.08, 9.78], [5.34, 14.81, 8.36], [14.9, 4.38, 0.16], [10.98, 10.83, 10.65], [13.45, 10.91, 13.42], [2.74, 0.37, 14.79], [4.18, 8.81, 1.3], [7.02, 7.67, 14.12], [5.92, 1.37, 1.06], [14.08, 6.94, 12.96], [2.98, 4.13, 1.45], [8.61, 3.9, 1.93], [1.94, 9.74, 8.41], [8.19, 4.09, 13.53], [9.53, 0.79, 14.94], [15.24, 12.64, 6.1], [3.6, 12.7, 6.09], [8.23, 1.59, 7.66], [10.76, 3.62, 5.18], [1.81, 10.27, 3.81], [11.78, 14.22, 4.48], [0.15, 8.27, 0.69], [3.06, 6.62, 13.91], [14.03, 8.77, 9.78], [8.66, 0.99, 3.93], [11.05, 6.81, 8.46], [7.69, 13.53, 1.91], [1.01, 11.94, 0.27], [4.74, 3.35, 13.36], [14.45, 1.09, 10.35], [10.24, 7.28, 11.97], [11.3, 14.36, 8.36], [11.88, 13.3, 0.83], [10.6, 9.53, 15.32], [14.56, 8.34, 6.08], [11.43, 3.04, 8.82], [1.64, 6.61, 3.78], [9.05, 9.97, 7.64], [6.13, 15.05, 12.72], [8.93, 12.5, 13.7], [8.1, 13.21, 9.93]], "Mg": [[7.28, 10.5, 0.73], [3.84, 8.34, 5.91], [4.43, 8.81, 11.59], [5.89, 5.34, 0.85], [1.66, 14.63, 8.42]], "Zr": [[2.04, 6.61, 10.58], [2.26, 0.51, 5.55], [5.17, 6.53, 3.69], [5.05, 5.39, 6.55], [6.41, 2.89, 10.26], [5.37, 0.13, 4.63], [2.98, 1.1, 2.79], [8.24, 5.03, 7.36], [3.96, 4.32, 9.48], [1.48, 2.78, 8.01], [5.82, 5.86, 11.29], [4.58, 2.23, 6.97], [7.52, 7.32, 9.23], [8.55, 4.78, 10.23], [4.54, 7.33, 8.95], [7.71, 5.31, 4.71], [2.49, 3.7, 5.12], [7.03, 7.74, 6.09], [5.58, 3.35, 4.02], [1.95, 6.03, 7.68]]}}, "density": {"method": "The volume that VASP's r²SCAN gave after the learned potential's quench.", "known_error": "Against 31 measured amorphous metals it was 3% high on average, and its root-mean-square error in a change was 9%.", "g_per_cm3": 2.21}, "resistivity": {"method": "Calculated by the Kubo–Greenwood formula, in r²SCAN without spin, by our plane-wave PAW DFT code, at 500 eV on a shifted 3×3×3 mesh. The formula's delta function is broadened to a half-width of 0.1 eV at 1/e of its height. The conductivity is averaged over the axes. The structure is VASP's relaxed one, with no thermal motion, so the temperature enters only by the Fermi function. Spin–orbit coupling, localisation beyond the cell, and a real sample's impurities, voids and surfaces are left out.", "known_error": "It narrowly missed our bar on 93 measured amorphous metals with under 40% of Mn, Fe and Co. It was about 10% low on average, and the root-mean-square error of the logarithm was 26% (32% among films), against 53% for one constant. By a split made afterwards, the 71 that are based on transition metals give 21% against 28%, with 83% of clearly different pairs in the right order, where our bar is 85%. All ten that measure over 300 µΩ cm came out at 0.4 to 0.7 of that. Only one of the 93 held nitrogen, and none was a boride or phosphide of an early transition metal.", "at_300_k_microohm_cm": 118.0, "at_other_broadenings_microohm_cm": {"0.05 eV": 118.0, "0.2 eV": 125.0, "0.4 eV": 158.0}, "notes_on_the_results": {"cautions": ["Among the checked alloys that were calculated at 100 to 200 µΩ cm, one constant did as well as this method (22%), so a small difference from another such alloy may not be real."]}}, "density_of_states": {"method": "Our sums over the same levels, in r²SCAN without spin, by our plane-wave PAW DFT code, each broadened by exp(−x²/s²) with s = 0.15 eV, and counting both spins.", "known_error": "It wasn't checked against measurements. A measured Sommerfeld coefficient is larger than the bare one, by the electrons' coupling to vibrations and spins.", "at_the_fermi_level_per_ev_and_atom": 1.1}, "notes_on_the_results": {"caution": ["Some or all of this alloy's cells have partly unmixed, into domains about as wide as a cell. So the values can depend on the cell's size, and needn't be a uniform glass's."]}, "run_times": ["r²SCAN ground state and Kubo–Greenwood sums in our DFT code (102 atoms): 742 s on 16 vCPUs (AMD EPYC)."]}